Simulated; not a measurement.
{"formula": "NiCu2", "space_group": "C2/m", "property": "orbital make-up of the electronic states", "method": {"name": "r²SCAN, with Löwdin's projections of the states", "program": "our DFT code", "known_error": "In our tests on 61 crystals, our DFT code and VASP agreed within 0.05 eV on a centre and 1 point on a share nine times in ten, but another choice of orbitals often changes a share by 10 to 60% of itself, and typically moves a centre by 0.1 eV, or by 0.3 for an early metal's d and 0.7 for a metal's p."}, "notes": ["Our DFT code projects the states on free atoms' orbitals, made orthogonal by Löwdin's method, and our own script averages over energy, so counts and shares are approximate.", "A shell's centre is the mean energy of the middle 80% of its filled states, over all its element's atoms, and its marks are the means around their 10% and 90% points. Its count includes its share of the bonds, so a formally empty shell has one too.", "Energies are from the Fermi level, and states are counted down to −12 eV. A shell may have gaps between its marks, so its centre is a mean and needn't be a level. Weight in a distant band can pull a mark far out, and the centre too.", "Densities of states are of both spins, and are converged to about 5%, except beside narrow peaks and in dips. Those at the Fermi level are averaged over about 0.1 eV, so beside a steep edge they take in its tail.", "The rest of the states lies in shells that aren't named, such as most elements' outer s, or in no orbital, as between the atoms. Most metals' empty p shells aren't projected on, so their neighbours' counts and shares take in part of that weight."], "caution": "The crystal's structure or ground state is in some doubt; see the notes after the results.", "structure": {"cell": {"a": 9.31, "b": 2.491, "c": 5.947, "beta": 105.58}, "sites": [["Ni", "4i", 0.1965, 0, 0.1337], ["Cu", "4i", 0.1403, 0, 0.5291], ["Cu", "4i", 0.474, 0, 0.1933]], "relaxed_in": "r²SCAN", "starting_structure": "a calculated one from the Alexandria database"}, "values": {"filled_shells": {"Ni 3d": {"electrons_per_atom": 8.9, "centre_eV": -1.68, "lower_mark_eV": -3.8, "upper_mark_eV": -0.5}, "Cu 3d": {"electrons_per_atom": 9.8, "centre_eV": -2.99, "lower_mark_eV": -4.5, "upper_mark_eV": -1.4}}, "states_at_the_fermi_level_per_eV_per_atom": 0.53, "mean_states_per_eV_per_atom_in_ranges_from_the_fermi_level": {"−1.5 to 0 eV": 1.55, "−0.3 to 0 eV": 0.53, "0 to 0.3 eV": 0.54, "0 to 1.5 eV": 0.36}, "shares_at_the_fermi_level_percent": {"Ni 3d": 60, "Cu 3d": 14, "the rest": 26}, "states_at_the_fermi_level_per_eV_per_atom_of_its_element": {"Ni 3d": 0.95, "Cu 3d": 0.11}}, "ground_state": {"method": "r²SCAN", "program": "our DFT code", "energy_above_hull_meV_per_atom": 43, "magnetic_order": "antiferromagnetic", "kind_of_order_is_decided_in_this_method": false}, "notes_on_the_results": {"notes": ["Within 1.5 eV of the Fermi level the density of states, per eV and atom and averaged over about 0.1 eV, is highest (2.40) at −0.80 eV. Within 1.5 eV of the Fermi level it is lowest (0.26) at +1.20 eV.", "The remaining notes are on the crystal's structure and ground state.", "Another structure of this formula, one from Alexandria in space group P-3m1, lies 22 meV per atom below the crystal.", "The magnetic order is undecided, since the lowest states are too close to rank with confidence. DFT often gives a metal weak moments that the real one lacks, so this one's may not be real."]}, "run_times": {"this_property": ["Our DFT code, r²SCAN single point with density of states (12 atoms, 15×15×15 k-mesh, 27×27×27 k-mesh for the density of states, spin-polarised): 10 min on 16 vCPUs (AMD EPYC)."]}}